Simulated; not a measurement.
{"material": "amorphous Hf₀.₉Be₀.₁O₁.₉ on monolayer MoSe₂", "family": "amorphous insulators on monolayer channels", "design": {"channel": "MoSe2", "host": "Hf", "guest": "Be", "share": 0.1, "nitrogen": 0}, "what": "one periodic stack of amorphous Hf₀.₉Be₀.₁O₁.₉ and monolayer MoSe₂, with two interfaces", "formula": "Be4Hf37Mo12H8O82Se24", "method": "A stack is periodic, with one perfect trigonal prismatic sheet of 12 formula units between the two faces of a film of the insulator. The film was melted and quenched alone by the learned potential PET-MAD, with every mass set to 25 u, and four hydrogens on each face, which extra anions balance (two H₂O in an oxide). Restraints kept it within 21 Å, the anions apart, and each hydrogen on an anion near its face. That potential, with D3's dispersion, laid the sheet on the film and set the stack's height. Then r²SCAN+rVV10 relaxed its atoms for up to about eight steps at Γ, and r²SCAN at one other k-point lined up the sheet and the film's middle by the potentials at their atoms. The insulator's edges are medians over 6 cells of the glass alone, which PET-MAD quenched and r²SCAN relaxed. They are from PBE0 with 1/ε∞ of exact exchange, in one snapshot of PET-MAD's zero-point and 300 K vibrations. The sheet is cut from the 2H crystal, as r²SCAN+rVV10 relaxes that. Its edges are the free sheet's in HSE06, each moved as spin–orbit coupling moves r²SCAN's. The code is our DFT code, but for the crystal, the spin–orbit shifts and the glass's ε∞, which are VASP's.", "check_against_measurements": {"summary": "This method failed its check, against 20 barriers for holes by photoemission on MoS₂ and WS₂ of one or more layers. A change of insulator was 1.31 eV off (root mean square), where 0.5 was allowed and predicting no change gives 1.28. The values were 1.0 eV off, and the worst, one each of TiO₂ and ZnO, 2.5 eV. Three changes of channel on silica were 0.95 eV off, against 0.57. Six conduction edges by internal photoemission were from 0.4 eV too low to 1.4 eV too high. These figures are from before hydrogen was tethered to the anions in the melt. The channel's gap, which the barrier for electrons subtracts, is unchecked, as are the density, the permittivity and the bonds.", "properties": {}}, "caveats": ["The barriers rest on the dipoles of the film's faces, which the potential and the assumed amount of hydrogen set, and the standard errors leave that out. The potential feels no long-range field, and nothing keeps a film unpolarised. So a stack's barriers are for the film's middle, between faces whose own can differ by 2 eV. An insulator that is grown on a sheet may meet it quite differently, and its screening of the sheet's gap isn't included.", "A stack has a gap if r²SCAN gives it over 0.3 eV at its one k-point. The others are averaged in, and the mean is unsound if they are the majority.", "By our own rule, a cell is partly crystallised if its cations' strongest Bragg peak is over half a perfect crystal's. Glassy ones have 0.15 to 0.4 of it, and some lie between.", "The hybrid's gaps of these glasses can miss those of real films by about 2 eV either way. Silica's is 9.9 eV against a measured 8.9 (Afanas'ev and Stesmans, 2000).", "The quick quench leaves defects in some films, such as molecules of water, or silicon with under four anions."], "this_stack": {"electron_barrier_ev": 1.561, "hole_barrier_ev": 2.727, "r2scan_gap_at_one_k_point_ev": 2.008}, "mean_of_all_stacks": {"electron_barrier_ev": 1.829, "hole_barrier_ev": 2.462, "percent_with_a_gap": 100.0}, "partly_crystallised": false, "strongest_bragg_peak_of_the_cations": 0.205, "closest_pair_across_without_hydrogen": {"atoms": "Se–O", "angstrom": 3.22}, "hydrogens_on_no_anion": 0, "oxygens_with_two_or_more_hydrogens": 1, "quench_ps": 14.1, "structure_from_learned_potential": {"lattice_angstrom": [[11.46, 0.0, 0.0], [-5.73, 9.924, 0.0], [0.0, 0.0, 25.568]], "sites_fractional": [["Mo", 0.1636, 0.6461, 0.0588], ["Se", 0.8306, 0.3122, 0.9942], ["Se", 0.8302, 0.3141, 0.1236], ["Mo", 0.3312, 0.9807, 0.0593], ["Se", 0.9972, 0.6467, 0.9938], ["Se", 0.9956, 0.6446, 0.1223], ["Mo", 0.1645, 0.1476, 0.0599], ["Se", 0.8302, 0.8137, 0.9946], ["Se", 0.8315, 0.8137, 0.1241], ["Mo", 0.3299, 0.4793, 0.0601], ["Se", 0.9984, 0.1469, 0.9952], ["Se", 0.9971, 0.1474, 0.1243], ["Mo", 0.4968, 0.8128, 0.0597], ["Se", 0.1641, 0.4791, 0.9945], ["Se", 0.1628, 0.4805, 0.1242], ["Mo", 0.4967, 0.3135, 0.0596], ["Se", 0.1644, 0.9811, 0.9946], ["Se", 0.164, 0.9798, 0.1236], ["Mo", 0.664, 0.6466, 0.0598], ["Se", 0.3301, 0.3135, 0.9949], ["Se", 0.3308, 0.3135, 0.1248], ["Mo", 0.8311, 0.9804, 0.0596], ["Se", 0.4968, 0.6447, 0.996], ["Se", 0.4972, 0.647, 0.1246], ["Mo", 0.6637, 0.147, 0.0593], ["Se", 0.3308, 0.8137, 0.9946], ["Se", 0.3293, 0.8129, 0.1241], ["Mo", 0.8294, 0.4789, 0.0584], ["Se", 0.4974, 0.1475, 0.9946], ["Se", 0.4972, 0.1469, 0.124], ["Mo", 0.9971, 0.8132, 0.0589], ["Se", 0.6625, 0.4802, 0.9945], ["Se", 0.6643, 0.4799, 0.1239], ["Mo", 0.9972, 0.3134, 0.0594], ["Se", 0.6639, 0.9798, 0.995], ["Se", 0.6637, 0.9805, 0.1241], ["O", 0.319, 0.5343, 0.4694], ["O", 0.9211, 0.2944, 0.8041], ["O", 0.4184, 0.5165, 0.5677], ["Hf", 0.9463, 0.8295, 0.4089], ["O", 0.702, 0.3454, 0.7293], ["O", 0.3494, 0.0178, 0.3775], ["O", 0.2704, 0.2818, 0.4549], ["O", 0.0027, 0.5629, 0.3189], ["Hf", 0.4514, 0.9179, 0.3431], ["O", 0.5886, 0.5091, 0.6287], ["O", 0.0469, 0.7719, 0.2293], ["O", 0.5901, 0.7451, 0.7854], ["Hf", 0.134, 0.3998, 0.806], ["O", 0.1982, 0.5181, 0.3797], ["O", 0.864, 0.6479, 0.637], ["Hf", 0.3934, 0.6963, 0.8243], ["Hf", 0.7524, 0.8467, 0.7365], ["O", 0.1181, 0.2278, 0.8485], ["O", 0.9145, 0.2467, 0.3553], ["O", 0.1426, 0.8252, 0.443], ["O", 0.8582, 0.105, 0.8825], ["Be", 0.3281, 0.6082, 0.4099], ["Hf", 0.0112, 0.4434, 0.3716], ["Hf", 0.9793, 0.5682, 0.6029], ["O", 0.3761, 0.7764, 0.405], ["O", 0.0116, 0.7332, 0.5536], ["Hf", 0.4187, 0.4119, 0.5031], ["Hf", 0.2516, 0.1305, 0.4035], ["O", 0.5558, 0.0257, 0.4187], ["O", 0.4633, 0.605, 0.3764], ["Hf", 0.0477, 0.6606, 0.4882], ["O", 0.4479, 0.7485, 0.5782], ["Hf", 0.7683, 0.9532, 0.5254], ["O", 0.5837, 0.1197, 0.7743], ["Hf", 0.6487, 0.8054, 0.3945], ["O", 0.8903, 0.8852, 0.6707], ["O", 0.3564, 0.5019, 0.7945], ["Be", 0.1841, 0.356, 0.4705], ["Hf", 0.2789, 0.585, 0.5398], ["O", 0.5032, 0.4023, 0.7162], ["Hf", 0.508, 0.9308, 0.7318], ["O", 0.5859, 0.1343, 0.3256], ["O", 0.2637, 0.7395, 0.5043], ["O", 0.3902, 0.1845, 0.6649], ["O", 0.8473, 0.9472, 0.392], ["Hf", 0.2126, 0.67, 0.6961], ["O", 0.3854, 0.7124, 0.737], ["O", 0.1241, 0.5216, 0.6373], ["Hf", 0.2527, 0.9598, 0.6544], ["O", 0.7142, 0.0028, 0.7459], ["O", 0.7365, 0.6945, 0.3788], ["O", 0.1263, 0.7527, 0.6444], ["O", 0.9046, 0.2425, 0.6879], ["O", 0.3422, 0.2404, 0.5619], ["O", 0.5015, 0.7654, 0.8881], ["Hf", 0.4865, 0.5769, 0.7359], ["O", 0.8246, 0.4102, 0.6392], ["Hf", 0.2352, 0.9038, 0.7852], ["O", 0.1329, 0.9553, 0.8311], ["Hf", 0.7775, 0.2149, 0.6245], ["Hf", 0.7189, 0.5062, 0.6844], ["Hf", 0.4769, 0.169, 0.5371], ["O", 0.3936, 0.1187, 0.4641], ["Hf", 0.4847, 0.2116, 0.7378], ["O", 0.5699, 0.3743, 0.5244], ["O", 0.4375, 0.2858, 0.3771], ["O", 0.3428, 0.4835, 0.6761], ["O", 0.1403, 0.265, 0.7457], ["O", 0.0349, 0.2959, 0.4513], ["Hf", 0.1046, 0.7513, 0.2981], ["O", 0.175, 0.2525, 0.6342], ["O", 0.6919, 0.4092, 0.3927], ["Be", 0.636, 0.0841, 0.472], ["O", 0.7443, 0.7753, 0.5691], ["O", 0.6257, 0.1861, 0.5799], ["O", 0.9166, 0.2582, 0.5703], ["Hf", 0.5773, 0.4938, 0.3687], ["Hf", 0.5043, 0.95, 0.5985], ["O", 0.9428, 0.9692, 0.7637], ["Hf", 0.1405, 0.109, 0.7919], ["O", 0.1343, 0.7325, 0.7503], ["O", 0.9577, 0.0029, 0.5449], ["Hf", 0.7791, 0.2128, 0.7521], ["O", 0.5926, 0.8721, 0.3338], ["O", 0.3778, 0.849, 0.661], ["O", 0.9495, 0.4801, 0.4412], ["O", 0.8497, 0.4708, 0.5311], ["O", 0.5948, 0.7534, 0.6787], ["Hf", 0.3506, 0.9019, 0.4546], ["O", 0.7113, 0.6417, 0.7313], ["O", 0.6476, 0.8278, 0.4713], ["Hf", 0.8978, 0.3209, 0.5001], ["Hf", 0.9349, 0.8316, 0.5995], ["O", 0.5705, 0.5128, 0.4516], ["O", 0.6991, 0.9935, 0.5888], ["O", 0.0781, 0.5207, 0.5363], ["Be", 0.002, 0.9456, 0.7121], ["O", 0.5071, 0.9962, 0.5135], ["O", 0.3406, 0.1762, 0.7871], ["O", 0.2054, 0.5678, 0.8466], ["O", 0.1877, 0.349, 0.5334], ["O", 0.0666, 0.018, 0.4388], ["O", 0.1247, 0.9962, 0.6088], ["O", 0.6787, 0.254, 0.4688], ["O", 0.5694, 0.4983, 0.2938], ["O", 0.3872, 0.8699, 0.8068], ["O", 0.6075, 0.0677, 0.6683], ["O", 0.3619, 0.0082, 0.5867], ["O", 0.7858, 0.1109, 0.4824], ["Hf", 0.1373, 0.1655, 0.5659], ["O", 0.3705, 0.0007, 0.7247], ["Hf", 0.3936, 0.3536, 0.6415], ["O", 0.1472, 0.9827, 0.7203], ["Hf", 0.9835, 0.1452, 0.3949], ["O", 0.1291, 0.4883, 0.7374], ["Hf", 0.5516, 0.2005, 0.3974], ["Hf", 0.5721, 0.6796, 0.6071], ["O", 0.8762, 0.6671, 0.4591], ["O", 0.2994, 0.8194, 0.2958], ["O", 0.0407, 0.8423, 0.3454], ["O", 0.1427, 0.1775, 0.3571], ["Hf", 0.1123, 0.3543, 0.6827], ["Hf", 0.727, 0.468, 0.4713], ["H", 0.5782, 0.5066, 0.2567], ["H", 0.6784, 0.1579, 0.319], ["H", 0.4359, 0.6106, 0.3411], ["H", 0.0808, 0.8452, 0.2048], ["H", 0.8576, 0.1652, 0.8555], ["H", 0.4728, 0.7894, 0.9195], ["H", 0.0364, 0.1772, 0.87], ["H", 0.7853, 0.0161, 0.8744]]}, "structure_after_r2scan": {"lattice_angstrom": [[11.46, 0.0, 0.0], [-5.73, 9.924, 0.0], [0.0, 0.0, 25.568]], "sites_fractional": [["Mo", 0.1729, 0.6073, 0.0586], ["Se", 0.8403, 0.2751, 0.9937], ["Se", 0.8406, 0.2748, 0.1238], ["Mo", 0.341, 0.942, 0.0589], ["Se", 0.0064, 0.6076, 0.9935], ["Se", 0.0067, 0.6073, 0.1236], ["Mo", 0.1739, 0.1089, 0.0588], ["Se", 0.8402, 0.7744, 0.9937], ["Se", 0.8403, 0.7749, 0.1237], ["Mo", 0.3401, 0.4413, 0.059], ["Se", 0.008, 0.1083, 0.9938], ["Se", 0.0069, 0.1083, 0.1238], ["Mo", 0.5071, 0.7746, 0.0588], ["Se", 0.1737, 0.4411, 0.9935], ["Se", 0.173, 0.4412, 0.1237], ["Mo", 0.5068, 0.2747, 0.0589], ["Se", 0.1738, 0.9418, 0.9938], ["Se", 0.1743, 0.9424, 0.1231], ["Mo", 0.6737, 0.6081, 0.059], ["Se", 0.3405, 0.2751, 0.9937], ["Se", 0.3405, 0.2751, 0.124], ["Mo", 0.8409, 0.9416, 0.0587], ["Se", 0.5069, 0.6071, 0.9941], ["Se", 0.5069, 0.6081, 0.124], ["Mo", 0.6739, 0.1085, 0.0588], ["Se", 0.3392, 0.7748, 0.9943], ["Se", 0.3399, 0.7743, 0.1237], ["Mo", 0.8402, 0.4413, 0.0588], ["Se", 0.5072, 0.1084, 0.9937], ["Se", 0.5075, 0.1084, 0.1239], ["Mo", 0.0067, 0.7742, 0.0587], ["Se", 0.6734, 0.4414, 0.9939], ["Se", 0.6736, 0.4413, 0.1239], ["Mo", 0.0069, 0.2745, 0.0586], ["Se", 0.6744, 0.942, 0.994], ["Se", 0.674, 0.9415, 0.1237], ["O", 0.3053, 0.5279, 0.4712], ["O", 0.9257, 0.3057, 0.8016], ["O", 0.4221, 0.5282, 0.5651], ["Hf", 0.9011, 0.8343, 0.4028], ["O", 0.706, 0.3494, 0.7242], ["O", 0.3439, 0.0466, 0.3753], ["O", 0.2335, 0.2536, 0.4757], ["O", 0.9811, 0.5658, 0.319], ["Hf", 0.4346, 0.9349, 0.3449], ["O", 0.5904, 0.5146, 0.6267], ["O", 0.0247, 0.7734, 0.231], ["O", 0.5943, 0.7511, 0.7834], ["Hf", 0.1357, 0.4109, 0.8018], ["O", 0.1851, 0.5516, 0.385], ["O", 0.8632, 0.662, 0.6312], ["Hf", 0.3963, 0.7026, 0.8225], ["Hf", 0.7572, 0.8543, 0.735], ["O", 0.1261, 0.2437, 0.8452], ["O", 0.9086, 0.2586, 0.3577], ["O", 0.1697, 0.8488, 0.4454], ["O", 0.8712, 0.1172, 0.8851], ["Be", 0.3172, 0.6125, 0.4153], ["Hf", 0.9985, 0.4552, 0.3728], ["Hf", 0.9836, 0.5877, 0.5987], ["O", 0.394, 0.7904, 0.4109], ["O", 0.0165, 0.7537, 0.5493], ["Hf", 0.4157, 0.4239, 0.501], ["Hf", 0.2265, 0.1187, 0.4136], ["O", 0.5501, 0.0393, 0.4196], ["O", 0.4366, 0.6046, 0.3772], ["Hf", 0.0502, 0.6827, 0.4842], ["O", 0.4556, 0.7597, 0.581], ["Hf", 0.7705, 0.9707, 0.5248], ["O", 0.5886, 0.129, 0.7739], ["Hf", 0.6144, 0.8173, 0.3938], ["O", 0.8978, 0.8998, 0.6686], ["O", 0.3578, 0.5106, 0.7915], ["Be", 0.1726, 0.3693, 0.4792], ["Hf", 0.2681, 0.5871, 0.55], ["O", 0.5088, 0.4108, 0.7154], ["Hf", 0.512, 0.9395, 0.732], ["O", 0.5696, 0.1497, 0.3278], ["O", 0.2716, 0.749, 0.5121], ["O", 0.3925, 0.1906, 0.6649], ["O", 0.8178, 0.96, 0.3873], ["Hf", 0.2199, 0.6806, 0.6933], ["O", 0.39, 0.7215, 0.7352], ["O", 0.1546, 0.5455, 0.6255], ["Hf", 0.2557, 0.9704, 0.6534], ["O", 0.7174, 0.0101, 0.7442], ["O", 0.7039, 0.7045, 0.3757], ["O", 0.1269, 0.7611, 0.6424], ["O", 0.9099, 0.2526, 0.6861], ["O", 0.3565, 0.2597, 0.5649], ["O", 0.5007, 0.7584, 0.8871], ["Hf", 0.4913, 0.5845, 0.7341], ["O", 0.8455, 0.4343, 0.6404], ["Hf", 0.2457, 0.9199, 0.7852], ["O", 0.1339, 0.9648, 0.8292], ["Hf", 0.7809, 0.2301, 0.625], ["Hf", 0.7253, 0.5162, 0.6808], ["Hf", 0.4862, 0.1869, 0.5382], ["O", 0.3842, 0.1127, 0.4689], ["Hf", 0.4902, 0.2205, 0.7365], ["O", 0.5668, 0.3852, 0.5176], ["O", 0.4141, 0.3012, 0.3969], ["O", 0.3472, 0.4922, 0.6745], ["O", 0.1438, 0.2746, 0.7418], ["O", 0.0327, 0.3205, 0.4534], ["Hf", 0.0816, 0.755, 0.2995], ["O", 0.1805, 0.2584, 0.6316], ["O", 0.673, 0.4186, 0.3925], ["Be", 0.6431, 0.1032, 0.4702], ["O", 0.747, 0.7942, 0.5673], ["O", 0.6313, 0.2211, 0.5853], ["O", 0.9118, 0.2784, 0.5686], ["Hf", 0.553, 0.4991, 0.3719], ["Hf", 0.5095, 0.9598, 0.5999], ["O", 0.9467, 0.9795, 0.7623], ["Hf", 0.1438, 0.1182, 0.7903], ["O", 0.1505, 0.7524, 0.7472], ["O", 0.9601, 0.0234, 0.5459], ["Hf", 0.7827, 0.2203, 0.7505], ["O", 0.5732, 0.8889, 0.3307], ["O", 0.3801, 0.8594, 0.6607], ["O", 0.928, 0.4945, 0.4391], ["O", 0.8422, 0.4907, 0.5308], ["O", 0.6012, 0.7602, 0.6769], ["Hf", 0.3631, 0.9073, 0.4639], ["O", 0.7204, 0.6511, 0.7283], ["O", 0.6467, 0.8462, 0.4712], ["Hf", 0.8933, 0.3416, 0.4999], ["Hf", 0.9396, 0.8508, 0.5967], ["O", 0.5716, 0.5418, 0.4536], ["O", 0.7091, 0.0207, 0.5881], ["O", 0.0693, 0.5342, 0.5292], ["Be", 0.0068, 0.9582, 0.7106], ["O", 0.5279, 0.0173, 0.5168], ["O", 0.3431, 0.178, 0.7861], ["O", 0.2054, 0.5787, 0.8416], ["O", 0.1755, 0.3676, 0.5419], ["O", 0.0301, 0.0065, 0.4409], ["O", 0.1326, 0.0082, 0.6048], ["O", 0.6749, 0.2644, 0.4698], ["O", 0.533, 0.4811, 0.2976], ["O", 0.3953, 0.8799, 0.8061], ["O", 0.6108, 0.0765, 0.668], ["O", 0.3704, 0.0196, 0.5866], ["O", 0.7943, 0.127, 0.477], ["Hf", 0.1491, 0.1798, 0.5596], ["O", 0.3767, 0.0111, 0.7237], ["Hf", 0.3951, 0.358, 0.6412], ["O", 0.1523, 0.9968, 0.7184], ["Hf", 0.963, 0.154, 0.4018], ["O", 0.1293, 0.4969, 0.731], ["Hf", 0.5339, 0.2113, 0.4013], ["Hf", 0.5769, 0.6864, 0.6055], ["O", 0.8761, 0.6898, 0.4553], ["O", 0.2759, 0.8257, 0.3024], ["O", 0.0216, 0.8481, 0.3481], ["O", 0.1335, 0.1912, 0.3704], ["Hf", 0.1175, 0.3595, 0.6787], ["Hf", 0.7286, 0.4897, 0.469], ["H", 0.5345, 0.4851, 0.2602], ["H", 0.6607, 0.1733, 0.3183], ["H", 0.3989, 0.6041, 0.3432], ["H", 0.0607, 0.8379, 0.2029], ["H", 0.8557, 0.1692, 0.8587], ["H", 0.4722, 0.7755, 0.9201], ["H", 0.0498, 0.196, 0.8694], ["H", 0.7985, 0.0254, 0.8821]]}, "definitions": "The barrier for holes is the channel's valence edge less the insulator's, and that for electrons is the insulator's conduction edge less the channel's. By our own rule, the glass's valence edge passes over one filled level for every 20 anions, which in oxides usually puts it 0.2 to 0.7 eV under the highest, and with nitrogen can put it further. Its conduction edge passes over up to as many empty levels that are spread over fewer than ten atoms.", "run_times": ["r²SCAN and HSE06 on the channel in our DFT code, 2 runs (3 to 12 atoms): 10 to 58 s each on 16 vCPUs (AMD EPYC).", "melt, quench and vibrations of the glass with PET-MAD, 6 runs (104 atoms): 2,281 to 2,843 s each on 4 vCPUs (AMD EPYC).", "r²SCAN relaxation of the glass in our DFT code, 6 runs (104 atoms): 133 to 531 s each on 16 vCPUs (AMD EPYC).", "levels of the glass in our DFT code, once with HSE06 and twice with dielectric-dependent PBE0, 6 runs (104 atoms): 481 to 760 s each on 16 vCPUs (AMD EPYC).", "melt and quench of the film with PET-MAD, 16 runs (131 atoms): 1,726 to 3,492 s each on 4 vCPUs (AMD EPYC).", "relaxation of the sheet on the film with PET-MAD and D3, 16 runs (167 atoms): 483 to 1,497 s each on 4 vCPUs (AMD EPYC).", "r²SCAN+rVV10 relaxation of the stack in our DFT code, 16 runs (167 atoms): 100 to 223 s each on 16 vCPUs (AMD EPYC, Intel Xeon)."]}